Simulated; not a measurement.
{"formula": "Li2CdUS4", "space_group": "P2/m", "property": "magnetic ground state among collinear orders", "method": {"name": "r²SCAN", "program": "dft", "known_error": "On compounds of Ce, Yb and the actinides in our tests, it told rightly whether a magnet has a net moment or is an antiferromagnet in 29 of 41, and gave moments to 30 of 43 that have no magnetic order. Its competing phases and elements may have used any of our builds. Put on one zero, their energies agreed within 0.13 meV per atom in nine of ten, but about one magnetic run in fifty ended in another state."}, "notes": ["The moments are spins alone, and a site's is that within a sphere whose radius is about 0.4 of its atom's shortest bond.", "A label such as S1 counts that element's sites, in the structure's order.", "A partly filled 5f shell has several states in r²SCAN, and a calculation can end in one that is up to 0.1 eV per atom above the lowest, with another gap and another ranking of the magnetic orders.", "The moments on uranium are the spins alone, without the orbital moment, which opposes the spin and is usually as large or larger. The real moments on uranium, and their order, may be quite different, or they may vanish.", "r²SCAN puts the filled 5f levels of uranium too high and the empty ones too low, so the real gap may be much wider than r²SCAN's."], "caution": "Some of these results are doubtful; see the notes after them.", "values": {"magnetic_order": "ferromagnetic", "kind_of_order_is_decided_in_this_method": false, "net_moment_μB_per_formula_unit": 2.0, "magnetisation_T": 0.15, "site_moments_μB": {"U": 1.9, "S1": -0.05, "S2": -0.03}, "list_of_orders": [{"order": "spins opposed in none of the U–U pairs at 3.94 Å, all at 6.56 Å and all at 6.59 Å", "energy_meV_per_magnetic_atom": -27}, {"order": "spins opposed in all of the U–U pairs at 3.94 Å, all at 6.56 Å and none at 6.59 Å", "energy_meV_per_magnetic_atom": -8.3}, {"order": "spins opposed in all of the U–U pairs at 3.94 Å, none at 6.56 Å and none at 6.59 Å", "energy_meV_per_magnetic_atom": -8.1}, {"order": "spins opposed in all of the U–U pairs at 3.94 Å, none at 6.56 Å and all at 6.59 Å", "energy_meV_per_magnetic_atom": -7.3}, {"order": "parallel spins", "energy_meV_per_magnetic_atom": 0}]}, "structure": {"cell": {"a": 6.556, "b": 3.935, "c": 6.587, "beta": 109.37}, "sites": [["Li", "1a", 0, 0, 0], ["Li", "1e", 0.5, 0.5, 0], ["Cd", "1f", 0, 0.5, 0.5], ["U", "1g", 0.5, 0, 0.5], ["S", "2m", 0.249, 0, 0.7461], ["S", "2n", 0.2562, 0.5, 0.2427]], "relaxed_in": "r²SCAN", "starting_structure": "a calculated one from the Alexandria database"}, "ground_state": {"method": "r²SCAN", "program": "dft", "energy_above_hull_meV_per_atom": 31}, "notes_on_the_results": {"notes": ["By their coarse meshes of k-points, the list's energies can be several meV off.", "The magnetic order is undecided, since the lowest states are too close to rank with confidence. One of them has opposed spins and no net moment, and the values are for another.", "This is the lowest state found from nine collinear starts. The list's distances and energies, per U, are from rougher runs with fewer k-points, on the structure relaxed from parallel spins. With the two compared states relaxed and with the full k-points, the best other state lies 0.9 meV per U higher. The gap depends on the order: in r²SCAN and on the same k-points, another state, with opposed spins and no net moment, has a gap that is 0.12 eV wider. The list leaves out further states, from −7.3 up.", "The rougher runs and the final ones disagree by far more than their k-points explain, so they probably reached different fillings of the orbitals. So the differences from parallel spins in the list aren't couplings of the spins, and the order is in doubt.", "Its bands and formation energy have no values with spin–orbit coupling, since the further runs for that didn't find the crystal's gap again, even without the coupling.", "The sizes of their spin moments in μB with the coupling, and in brackets without it, are: U 1.79 (1.90), net 1.91 (2.00) per formula unit."]}}